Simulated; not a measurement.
{"formula": "Fe2Pd3Au", "space_group": "P4/mmm", "property": "magnetic ground state among collinear orders", "method": {"name": "r²SCAN", "program": "dft", "known_error": "On metals of V to Ni other than oxides and halides in our tests, it told rightly whether a magnet has a net moment or is an antiferromagnet in 82 of 96, made strong magnets' net moments 14% too large on average, and gave moments to 13 of 22 that have no magnetic order. Its competing phases and elements may have used any of our builds. Put on one zero, their energies agreed within 0.13 meV per atom in nine of ten, but about one magnetic run in fifty ended in another state."}, "notes": ["The moments are spins alone, and a site's is that within a sphere whose radius is about 0.4 of its atom's shortest bond.", "A label such as Pd1 counts that element's sites, in the structure's order.", "The values with spin–orbit coupling rest on a further run, with no atom moved and the spins started along c. All the others leave it out.", "Moments that are too large can reverse the polarisation's sign, as they do in iron.", "r²SCAN puts the magnetic metals Cr, Fe and Co too low in energy beside many of their compounds, so one that has been made can seem unstable, most of all where that element is among its competing phases.", "In our tests r²SCAN made most magnetic metals' net moments too large, a few by over half. A weak moment can be several times too large, and even a large one may not be real."], "caution": "Some of these results are doubtful; see the notes after them.", "values": {"magnetic_order": "ferromagnetic", "kind_of_order_is_decided_in_this_method": true, "net_moment_μB_per_formula_unit": 7.28, "magnetisation_T": 0.97, "site_moments_μB": {"Fe": 3.32, "Pd1": 0.38, "Pd2": 0.27}, "spin_polarisation_at_fermi_level_percent": -65, "with_spin_orbit": {"sizes_of_spin_moments_μB": {"Fe": 3.33, "Pd": {"from": 0.27, "to": 0.39}}, "net_spin_moment_μB_per_formula_unit": 7.31}, "without_it_on_the_same_k_points": {"sizes_of_spin_moments_μB": {"Fe": 3.33, "Pd": {"from": 0.27, "to": 0.39}}, "net_spin_moment_μB_per_formula_unit": 7.31}, "list_of_orders": [{"order": "parallel spins", "energy_meV_per_magnetic_atom": 0}, {"order": "spins opposed in none of the Fe–Fe pairs at 2.76 Å, none at 3.67 Å and all at 7.83 Å", "energy_meV_per_magnetic_atom": 0.6}, {"order": "spins opposed in none of the Fe–Fe pairs at 2.76 Å, all at 3.67 Å and none at 7.83 Å", "energy_meV_per_magnetic_atom": 20}, {"order": "spins opposed in none of the Fe–Fe pairs at 2.76 Å, all at 3.67 Å and all at 7.83 Å", "energy_meV_per_magnetic_atom": 39}, {"order": "spins opposed in all of the Fe–Fe pairs at 2.76 Å, all at 3.67 Å and none at 7.83 Å", "energy_meV_per_magnetic_atom": 126}]}, "structure": {"cell": {"a": 2.763, "c": 11.444}, "sites": [["Fe", "2g", 0, 0, 0.1596], ["Pd", "1c", 0.5, 0.5, 0], ["Pd", "2h", 0.5, 0.5, 0.3135], ["Au", "1b", 0, 0, 0.5]], "relaxed_in": "r²SCAN", "starting_structure": "a calculated one from the Alexandria database"}, "ground_state": {"method": "r²SCAN", "program": "dft", "energy_above_hull_meV_per_atom": 18}, "notes_on_the_results": {"notes": ["By their coarse meshes of k-points, the list's energies can be several meV off.", "The polarisation is averaged over about 0.1 eV, and is negative since it favours the minority spin.", "This is the lowest state found from 16 collinear starts. The list's distances and energies, per Fe, are from rougher runs with fewer k-points, on the structure relaxed from parallel spins. With the two compared states relaxed and with the full k-points, the best other state lies 6.8 meV per Fe higher. The list leaves out further states, from +84 up."]}}